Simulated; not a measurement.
{"formula": "Li2CdGeS4", "space_group": "Pmn2_1", "property": "electronic permittivity and Born charges", "method": {"name": "HSE06 perturbation theory, with the ions held, on the structure from r²SCAN", "program": "dft", "known_error": "In our tests of HSE06 on 19 crystals without moments, the electronic permittivity was typically 2% from the measured one, and at worst 35% too low."}, "notes": ["The indices and the reflectance, at normal incidence, hold well below the gap and above the vibrations, and the polarisability is by Clausius and Mossotti's relation. A single permittivity is a mean over directions, and the single index and the reflectance follow from the mean electronic permittivity. The principal indices are listed lowest first, and the birefringence is their spread.", "Tensors have x along a and y in the plane of a and b, and a Born tensor is that of the atom at its site's listed position, with a row for each direction of the field. An element's sites are numbered in the structure's order.", "The structure's stability wasn't tested in HSE06.", "The remaining notes are on the crystal's structure and ground state.", "The gap in r²SCAN is typically 20 to 30% too narrow, by our tests."], "structure": {"cell": {"a": 7.775, "b": 6.856, "c": 6.403}, "sites": [["Li", "4b", 0.2462, 0.1703, 0], ["Cd", "2a", 0, 0.3513, 0.4987], ["Ge", "2a", 0, 0.6738, 1.001], ["S", "2a", 0, 0.365, 0.8981], ["S", "2a", 0, 0.6926, 0.3473], ["S", "4b", 0.2289, 0.8319, 0.8797]], "relaxed_in": "r²SCAN", "starting_structure": "a measured one from the Crystallography Open Database"}, "values": {"electronic_permittivity": 4.39, "refractive_index": 2.1, "principal_refractive_indices": [2.032, 2.113, 2.139], "birefringence": 0.107, "reflectance_below_the_gap": 0.125, "electronic_polarisability_Å3_per_formula_unit": 21.6, "electronic_permittivity_tensor": [[4.58, 0, 0], [0, 4.13, 0], [0, 0, 4.46]], "born_charges_e": [{"site": "Li", "mean": 1.07, "tensor": [[0.91, 0.05, 0.09], [-0.06, 1.22, 0.07], [-0.11, -0.16, 1.07]]}, {"site": "Cd", "mean": 2.15, "tensor": [[2.49, 0, 0], [0, 1.69, 0.12], [0, -0.39, 2.26]]}, {"site": "Ge", "mean": 2.7, "tensor": [[3.04, 0, 0], [0, 2.2, -0.16], [0, 0.53, 2.86]]}, {"site": "S1", "mean": -1.69, "tensor": [[-1.26, 0, 0], [0, -1.9, -0.29], [0, -0.4, -1.91]]}, {"site": "S2", "mean": -1.7, "tensor": [[-1.28, 0, 0], [0, -1.46, 0.22], [0, 0.07, -2.36]]}, {"site": "S3", "mean": -1.8, "tensor": [[-2.41, -0.23, 0.21], [-0.11, -1.48, 0.17], [0.16, 0.03, -1.5]]}]}, "ground_state": {"method": "r²SCAN", "program": "dft", "energy_above_hull_meV_per_atom": 0, "magnetic_order": "none"}, "run_times": {"this_property": ["HSE06 single point (16 atoms, 3×3×3 k-mesh): 28 s on 16 vCPUs (Intel Xeon).", "HSE06 DFPT permittivity and Born charges with their ground state (16 atoms, 3×3×3 k-mesh, further k-points of its own for the field's response): 52 s on 32 vCPUs (Intel Xeon).", "Together these used 35 vCPU-minutes."]}}